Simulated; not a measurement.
{"formula": "CaMgBiI", "space_group": "R-3m", "property": "Bader charges", "method": {"name": "r²SCAN+rVV10, with Bader's analysis of the density", "program": "our DFT code", "known_error": "In our tests on over 100 crystals, our DFT code's and VASP's mean charges of an element differed by 0.01 e in the median, and by about 0.3 e at most, in perchlorates, where our DFT code's match a calculation with all the electrons."}, "notes": ["A Bader charge is not an oxidation state: in a salt it's usually smaller, and in an alloy it also counts how the atoms share the space.", "Our own script averages the atoms' charges, and gives any maximum of the density on a bond between two like atoms of a non-metal or metalloid to those atoms.", "The values leave out spin–orbit coupling.", "The remaining notes are on the crystal's structure and ground state.", "Without spin–orbit coupling, the gap in r²SCAN+rVV10 of a compound of Pb, Bi or Po can be far wider than the real one, as it is in PbTe and Bi₂Te₃.", "With spin–orbit coupling a gap in r²SCAN+rVV10 is usually too narrow, so it needn't be nearer the real one than the gap without."], "values": {"mean_charges_e": {"Ca": 1.48, "Mg": 1.53, "Bi": -2.23, "I": -0.78}, "mean_basin_volumes_Å3": {"Ca": 15.4, "Mg": 7.9, "Bi": 57.2, "I": 54.9}}, "structure": {"cell": {"a": 4.671, "c": 43.374}, "sites": [["Ca", "6c", 0, 0, 0.0895], ["Mg", "6c", 0, 0, 0.3109], ["Bi", "6c", 0, 0, 0.3793], ["I", "6c", 0, 0, 0.2056]], "relaxed_in": "r²SCAN+rVV10", "starting_structure": "a calculated one from the Alexandria database"}, "ground_state": {"method": "r²SCAN+rVV10", "program": "our DFT code", "energy_above_hull_meV_per_atom": 13, "magnetic_order": "none"}, "run_times": {"this_property": ["Our DFT code, r²SCAN+rVV10 single point with Bader charges (8 atoms, 128 k-points): 26 s on 4 vCPUs (Intel Xeon)."]}}